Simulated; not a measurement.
{"formula": "C9H18N4O5", "space_group": "P2_1", "property": "band gap", "method": {"name": "HSE06, without phonons or spin–orbit coupling, but for the values that name the coupling", "program": "dft", "known_error": "In our tests on crystals of molecules or rare-gas atoms, HSE06's gap was 2 to 4.6 eV narrower than our G₀W₀'s and 3.8 narrower than one measured band gap, though 0.3 above one edge of absorption."}, "notes": ["Coordinates of k are in the reciprocal axes of the conventional cell."], "values": {"band_gap_eV": 5.03, "gap_type": "indirect", "valence_top_at": "zone-boundary point k = (0.5, 0, 0)", "conduction_bottom_at": "zone-boundary point k = (0, 0, 0.5)", "least_direct_gap_eV": 5.29, "least_direct_gap_at": "zone-boundary point k = (0.5, 0, −0.5)", "band_gap_with_spin_orbit_eV": 5.03}, "structure": {"cell": {"a": 4.554, "b": 14.713, "c": 8.844, "beta": 90.44}, "sites": [["C", "2a", 0.0195, -0.0079, 0.2081], ["C", "2a", 0.041, 0, 0.4967], ["C", "2a", 0.0884, 0.0644, 0.1171], ["C", "2a", 0.1705, 0.9622, 0.3492], ["C", "2a", 0.2447, 0.9705, 0.6252], ["C", "2a", 0.2684, 0.7904, 0.8963], ["C", "2a", 0.2879, 0.4912, 0.9783], ["C", "2a", 0.408, 0.8309, 0.7568], ["C", "2a", 0.4628, 0.2601, 0.3533], ["H", "2a", 0.0656, 0.2246, 0.7723], ["H", "2a", 0.028, 0.6279, 0.4031], ["H", "2a", 0.0204, 0.851, 0.6239], ["H", "2a", 0.0859, 0.746, 0.8648], ["H", "2a", 0.1261, 0.623, 0.5844], ["H", "2a", 0.1162, 0.6073, 0.0906], ["H", "2a", 0.1811, 0.475, 0.4851], ["H", "2a", 0.1866, 0.844, 0.9705], ["H", "2a", 0.1663, 0.8881, 0.3567], ["H", "2a", 0.2314, 0.1273, 0.4608], ["H", "2a", 0.2618, 0.114, 0.1264], ["H", "2a", 0.2851, 0.7233, 0.2364], ["H", "2a", 0.3433, 0.3447, 0.7891], ["H", "2a", 0.3574, 0.2868, 0.638], ["H", "2a", 0.4011, 0.9825, 0.3433], ["H", "2a", 0.4273, 0.7497, 0.9597], ["H", "2a", 0.4662, 0.4759, 0.0547], ["H", "2a", 0.4118, 0.3765, 0.213], ["O", "2a", 0.1084, 0.6845, 0.2352], ["O", "2a", 0.2838, 0.2911, 0.4495], ["O", "2a", 0.3858, 0.2824, 0.7483], ["O", "2a", 0.4424, 0.0207, 0.6715], ["O", "2a", 0.4608, 0.6785, 0.6552], ["N", "2a", 0.0301, 0.1004, 0.4922], ["N", "2a", 0.1079, 0.5624, 0.0006], ["N", "2a", 0.1978, 0.8846, 0.6698], ["N", "2a", 0.2183, 0.4468, 0.853]], "relaxed_in": "r²SCAN+rVV10", "starting_structure": "a measured one from the Crystallography Open Database"}, "ground_state": {"method": "r²SCAN+rVV10", "program": "dft", "energy_above_hull_meV_per_atom": 115, "band_gap_eV": 4.1, "magnetic_order": "none"}, "notes_on_the_results": {"notes": ["Spin–orbit coupling doesn't change the gap in r²SCAN on this structure, and so is taken not to change HSE06's.", "The remaining notes are on the crystal's structure and ground state.", "Its volume ends 6% smaller than in the measured structure from which it began. The calculation leaves out thermal and zero-point expansion."]}, "run_times": {"this_property": ["HSE06 single point with band energies (72 atoms, 12 k-points, bands at 6 k-points): 59 s on 16 vCPUs (Intel Xeon).", "r²SCAN single point, 2 runs (72 atoms): 14 s (16 k-points) and 33 s (72 k-points) on 16 vCPUs (Intel Xeon).", "r²SCAN single point with band energies, 2 runs (72 atoms, 16 k-points): 19 s (bands at 15 k-points) and 32 s (bands at 41 k-points) on 16 vCPUs (Intel Xeon).", "r²SCAN+SOC single point with band energies (72 atoms, 16 k-points, with a search for the band edges over many further k-points): 4.9 min on 16 vCPUs (Intel Xeon).", "Together these used 2.0 vCPU-hours.", "Of these, the runs added for a study of the band edges with spin–orbit coupling (methods run: r²SCAN, r²SCAN+SOC) used 1.7 vCPU-hours.", "A calculation may also rest on runs that weren't added for it."]}}